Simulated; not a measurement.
{"formula": "MgCd2PuO6", "space_group": "R3", "property": "effective masses", "method": {"name": "r²SCAN without spin–orbit coupling or phonons, as the bare bands' conductivity masses, averaged over each edge's carriers at 300 K", "program": "The DFT code and BoltzTraP2 26.3.1"}, "notes": ["A carrier's mass is the harmonic mean over directions.", "The distance to the next band is the least at one k-point, among the states within 0.1 eV of the edge.", "A density-of-states mass is that of one band with both spins which would hold as many carriers.", "The moments are held in their order, which a real crystal may have lost at 300 K. Another order, even of nearly the same energy, can halve or double a heavy mass.", "Values are capped at 50 mₑ. A heavier mass is only rough, and the interpolation's noise can make it far too light.", "In reality an actinide's 5f bands are much changed by spin–orbit coupling and by correlation, which are left out, so the figures for any edge that is made of them are only a rough guide.", "Coordinates of k are in the reciprocal axes of the conventional cell.", "The remaining notes are on the crystal's structure and ground state.", "A partly filled 5f shell has several states in r²SCAN, and a calculation can end in one that is up to 0.1 eV per atom above the lowest, with another gap and another ranking of the magnetic orders.", "r²SCAN puts the filled 5f levels of plutonium too high and the empty ones too low, so the real gap may be much wider than r²SCAN's, as it was by 1.5 to 2 eV in our tests of three dioxides.", "r²SCAN can choose the wrong magnetic order, or give one to a crystal that really has none."], "caution": "Some of these results are doubtful; see the notes after them.", "values": {"electron_mass_mₑ": 19, "electron_masses_by_direction_mₑ": {"in the ab plane": 23, "along c": 14}, "electron_density_of_states_mass_mₑ": 25, "effective_density_of_conduction_states_at_300_K_per_cm3": 3.1e+21, "conduction_bottom_at": "near k = (0.26, 0.07, 1.29)", "distance_to_the_next_conduction_band_of_its_spin_eV": 0.0, "distance_to_the_conduction_bottom_of_the_other_spin_eV": 0.66, "hole_mass_mₑ": 6.8, "hole_masses_by_direction_mₑ": {"in the ab plane": 4.6, "along c": "over 50"}, "hole_density_of_states_mass_mₑ": 11, "effective_density_of_valence_states_at_300_K_per_cm3": 9.4e+20, "valence_top_at": "near k = (0.64, −0.33, 0.31)", "distance_to_the_next_valence_band_of_its_spin_eV": 0.69, "distance_to_the_valence_top_of_the_other_spin_eV": 0.87}, "structure": {"cell": {"a": 5.529, "c": 14.338}, "sites": [["Mg", "3a", 0, 0, 0], ["Cd", "3a", 0, 0, 0.2237], ["Cd", "3a", 0, 0, 0.7255], ["Pu", "3a", 0, 0, 0.5029], ["O", "9b", 0.0069, 0.6131, 0.7579], ["O", "9b", 0.0147, 0.3975, 0.2581]], "relaxed_in": "r²SCAN", "starting_structure": "a calculated one from the Alexandria database"}, "ground_state": {"method": "r²SCAN", "program": "dft", "energy_above_hull_meV_per_atom": 27, "magnetic_order": "ferromagnetic", "kind_of_order_is_decided_in_this_method": false}, "notes_on_the_results": {"notes": ["Holes, whose edge lies at a point near k = (0.64, −0.33, 0.31): 4.57 mₑ in the ab plane and 560 along c, with a harmonic mean of 6.83. Their density-of-states mass, that of one band with both spins which would hold as many carriers as all their valleys do, is 11.2 mₑ. At the edge's own wavevector, the next band of its spin lies 0.83 eV lower. Among the states within 0.1 eV of the edge, that vertical distance falls to about 0.69 eV. The other spin's edge lies about 0.87 eV lower.", "The gap of these bands, 0.93 eV, is well under HSE06's, 2.67, so their edges may be other states than the real ones, or have other shapes.", "The remaining notes are on the crystal's structure and ground state.", "The ground state's moments on plutonium are the spins alone, without the orbital moments that spin–orbit coupling brings. The real moments on plutonium, and their order, may be quite different, or they may vanish.", "The magnetic order is undecided, since the lowest states are too close to rank with confidence.", "The moments vanish in a run with spin–orbit coupling, so the magnetic order that is given may exist only without it."], "on_the_method": {"known_error": "We have no test on magnets or on bands as narrow as its electrons' and holes', whose masses depend strongly on the functional, and whose real carriers often hop as small polarons."}}, "run_times": {"this_property": ["r²SCAN single point with band energies, 5 runs (10 atoms, 392 k-points, spin-polarised): from 22 s (bands at 2 k-points) to 98 s (bands at 320 k-points) on 16 vCPUs (Intel Xeon), summing to 4.1 min.", "BoltzTraP2, band interpolation and Boltzmann transport (10 atoms, 4 bands, 341 irreducible k-points): 5 s on 4 vCPUs (Intel Xeon).", "Together these used 66 vCPU-minutes."]}}